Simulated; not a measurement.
{"formula": "Ti5Ru", "space_group": "P6_3/mmc", "property": "orbital make-up of the electronic states", "method": {"name": "r²SCAN, with Löwdin's projections of the states", "program": "our DFT code", "known_error": "In our tests on 61 crystals, our DFT code and VASP agreed within 0.05 eV on a centre and 1 point on a share nine times in ten, but another choice of orbitals often changes a share by 10 to 60% of itself, and typically moves a centre by 0.1 eV, or by 0.3 for an early metal's d and 0.7 for a metal's p."}, "notes": ["Our DFT code projects the states on free atoms' orbitals, made orthogonal by Löwdin's method, and our own script averages over energy, so counts and shares are approximate.", "A shell's centre is the mean energy of the middle 80% of its filled states, over all its element's atoms, and its marks are the means around their 10% and 90% points. Its count includes its share of the bonds, so a formally empty shell has one too.", "Energies are from the Fermi level, and states are counted down to −12 eV, or −17 for Ti 3d. A shell may have gaps between its marks, so its centre is a mean and needn't be a level. Weight in a distant band can pull a mark far out, and the centre too.", "Densities of states are of both spins, and are converged to about 5%, except beside narrow peaks and in dips. Those at the Fermi level are averaged over about 0.1 eV, so beside a steep edge they take in its tail.", "The rest of the states lies in shells that aren't named, such as most elements' outer s, or in no orbital, as between the atoms. Most metals' empty p shells aren't projected on, so their neighbours' counts and shares take in part of that weight."], "caution": "The crystal's structure or ground state is in some doubt; see the notes after the results.", "values": {"filled_shells": {"Ti 3d": {"electrons_per_atom": 2.9, "centre_eV": -1.18, "lower_mark_eV": -3.1, "upper_mark_eV": -0.2}, "Ru 4d": {"electrons_per_atom": 7.5, "centre_eV": -2.72, "lower_mark_eV": -3.6, "upper_mark_eV": -1.4}}, "states_at_the_fermi_level_per_eV_per_atom": 1.02, "mean_states_per_eV_per_atom_in_ranges_from_the_fermi_level": {"−1.5 to 0 eV": 1.36, "−0.3 to 0 eV": 1.58, "0 to 0.3 eV": 1.04, "0 to 1.5 eV": 0.99}, "shares_at_the_fermi_level_percent": {"Ti 3d": 83, "Ru 4d": 3, "the rest": 14}, "states_at_the_fermi_level_per_eV_per_atom_of_its_element": {"Ti 3d": 1.02, "Ru 4d": 0.18}}, "structure": {"cell": {"a": 5.471, "c": 7.756}, "sites": [["Ti", "4f", "1/3", "2/3", 0.069], ["Ti", "6h", 0.8291, 0.6582, 0.25], ["Ru", "2a", 0, 0, 0]], "relaxed_in": "r²SCAN", "starting_structure": "a calculated one from the Open Quantum Materials Database"}, "ground_state": {"method": "r²SCAN", "program": "our DFT code", "energy_above_hull_meV_per_atom": 119, "magnetic_order": "ferromagnetic"}, "notes_on_the_results": {"notes": ["Within 1.5 eV of the Fermi level the density of states, per eV and atom and averaged over about 0.1 eV, is highest (1.78) at −0.25 eV. It stays above half of that from −1.23 to +0.38 eV. Within 1.5 eV of the Fermi level it is lowest (0.59) at +0.65 eV.", "The remaining notes are on the crystal's structure and ground state.", "Another structure of this formula, one from Alexandria in space group P4/mmm, lies 62 meV per atom below the crystal.", "DFT often gives a metal weak moments that the real one lacks, so this one's may not be real."]}, "run_times": {"this_property": ["Our DFT code, r²SCAN single point with density of states (12 atoms, 320 k-points, 1,764-point k-mesh for the density of states, spin-polarised): 30 s on 16 vCPUs (AMD EPYC)."]}}